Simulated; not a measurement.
{"series": "O in place of the X (X is the site's own atom), at the dangling bond that H154 leaves in a stack of Si₃N₄ on the polar faces of Al₀.₂₅Ga₀.₇₅N, and in stacks of the same bonding, by the channel's share of Al", "what_changes": "the channel's share of Al", "about": "These values are gathered from the members' own records, and the series may have further members that aren't given here. A pair of members is compared in the methods that have both. The methods disagree on it if two put it in opposite orders, each by more than any stated margin, and it's otherwise too close to tell if one is within that margin. Signs are counted likewise. A percentage is null where the mean size is within the margin. Agreement between methods doesn't show that they're right.", "quantities": [{"quantity": "the energy that passivation takes up, in eV, with atoms exchanged with their elements and the Fermi level at mid-gap in the material that each member names", "methods_and_checks": [{"for": ["0%: a dangling bond on N, backed by two Si and one Ga, with GaN"], "about": "Plane-wave PAW DFT, with waves that fade out about a cutoff of 510 eV and end at 561, the one k-point (¼, ¼, ¼) and 0.01 eV of Gaussian smearing. The meta-GGA r²SCAN and the screened hybrid HSE06 each relaxed all the atoms, at a fixed lattice. The learned potential PET-MAD proposed the forms. Each defect is in its lowest held charge, and a group such as OH is whole unless a note says otherwise. A layer's band edges are calculated apart, in the same functional on a k-mesh, and lined up by the potential at its inner atoms. They are the bulk material's, and lack a thin layer's confinement, though a monolayer's are those of the lone sheet. A crystal's have r²SCAN's shift from spin–orbit coupling, which nothing else has, and a glass's lie in the tails of its bands. Against 10 measured activation energies of H₂'s reaction with dangling bonds and of the H's loss, with zero-point terms, HSE06 was 0.35 eV off on average (16% of their size). That missed our marks, but beat predicting no change between like cases. The others' mean misses were: HISS 0.36 eV (17%), r²SCAN 0.39 eV (18%). At the Si and Ge of a channel, its barriers counted from H₂ in the gas were on average 0.33 eV too low (21%), and its energies to free an H atom 0.48 eV too high (18%). Some of the measured barriers count from H₂ dissolved in the oxide, which could move that first error by 0.1 eV (6%) either way. Those are all in Si, SiGe, SiC or SiO₂, and no other material's, passivant's or step's energy was checked. r²SCAN's anharmonic X–H stretches were on average 2.6% from 12 measured ones, some of them on free surfaces. That failed our check, as it did no better between like cases than predicting no change. Against 10 measured levels of dangling bonds at Si and SiC under SiO₂, HSE06 was 0.58 eV off on average (28% of the gap). That failed our check, as it did no better between like cases than predicting no change. On Si its +1/0 levels were on average 0.31 eV too low (28%), and its 0/−1 levels 0.13 eV too high (12%). On SiC those of a C adatom over a second-layer C, which may not be the measured centre, were 2.01 eV too high (62%). On the hollow site, which was tried afterwards, its +1/0 level was 0.43 eV too low (13%), and its 0/−1 level 0.92 eV too high (28%). Against 46 measured levels of main-group defects in bulk crystals, placed in the middle of such stacks' channels, HSE06 gave a value for 43, and was 0.13 eV off on average (7% of the gap). That missed our marks, but beat predicting no change between like cases. Against 24 measured levels of transition metals placed likewise, HSE06 was 0.18 eV off on average (13% of the gap). That passed our check. Against 9 measured levels in insulators, which are less surely assigned, HSE06 gave a value for 7, and was 0.54 eV off on average (8% of the insulator's calculated gap), mostly too low. That missed our marks, but beat predicting no change between like cases. Against 36 measured valence offsets at insulators, HSE06 was 0.73 eV off on average (36% of their size), mostly too low. That missed our marks, but beat predicting no change between like cases. HSE06's isotropic hyperfine couplings were a median of 22% from 9 measured ones. That missed our marks, but beat predicting no change between like cases. For Si₃N₄ on the polar faces of GaN, the HSE06 barrier for holes from amorphous Si₃N₄ into GaN, at its (0001) face, is 0.10 eV (23%) over the median of 4 laboratories' measurements, which span 1.6 eV. For Si₃N₄ on the polar faces of GaN, the HSE06 barrier for holes from GaN into amorphous Si₃N₄, at its (000-1) face, is 0.51 eV (11% of the latter layer's calculated gap) under the median of 2 laboratories' measurements. At the nitride's K centre (a dangling bond on Si with three N behind it), HSE06 had the neutral's spin on that Si, as measured, at 6 of 6 sites, and the measured negative U at 2 of 6 sites (with no value at 1). The mean of its two levels was 1.22 eV too low (27% of the gap). This is no independent check. "}, {"for": ["25%: a dangling bond on N, backed by two Si and one Al, with Al₀.₂₅Ga₀.₇₅N"], "about": "Plane-wave PAW DFT, with waves that fade out about a cutoff of 510 eV and end at 561, the one k-point (¼, ¼, ¼) and 0.01 eV of Gaussian smearing. The meta-GGA r²SCAN and the screened hybrid HSE06 each relaxed all the atoms, at a fixed lattice. The learned potential PET-MAD proposed the forms. Each defect is in its lowest held charge, and a group such as OH is whole unless a note says otherwise. A layer's band edges are calculated apart, in the same functional on a k-mesh, and lined up by the potential at its inner atoms. They are the bulk material's, and lack a thin layer's confinement, though a monolayer's are those of the lone sheet. A crystal's have r²SCAN's shift from spin–orbit coupling, which nothing else has, and a glass's lie in the tails of its bands. Against 10 measured activation energies of H₂'s reaction with dangling bonds and of the H's loss, with zero-point terms, HSE06 was 0.35 eV off on average (16% of their size). That missed our marks, but beat predicting no change between like cases. The others' mean misses were: HISS 0.36 eV (17%), r²SCAN 0.39 eV (18%). At the Si and Ge of a channel, its barriers counted from H₂ in the gas were on average 0.33 eV too low (21%), and its energies to free an H atom 0.48 eV too high (18%). Some of the measured barriers count from H₂ dissolved in the oxide, which could move that first error by 0.1 eV (6%) either way. Those are all in Si, SiGe, SiC or SiO₂, and no other material's, passivant's or step's energy was checked. r²SCAN's anharmonic X–H stretches were on average 2.6% from 12 measured ones, some of them on free surfaces. That failed our check, as it did no better between like cases than predicting no change. Against 10 measured levels of dangling bonds at Si and SiC under SiO₂, HSE06 was 0.58 eV off on average (28% of the gap). That failed our check, as it did no better between like cases than predicting no change. On Si its +1/0 levels were on average 0.31 eV too low (28%), and its 0/−1 levels 0.13 eV too high (12%). On SiC those of a C adatom over a second-layer C, which may not be the measured centre, were 2.01 eV too high (62%). On the hollow site, which was tried afterwards, its +1/0 level was 0.43 eV too low (13%), and its 0/−1 level 0.92 eV too high (28%). Against 46 measured levels of main-group defects in bulk crystals, placed in the middle of such stacks' channels, HSE06 gave a value for 43, and was 0.13 eV off on average (7% of the gap). That missed our marks, but beat predicting no change between like cases. Against 24 measured levels of transition metals placed likewise, HSE06 was 0.18 eV off on average (13% of the gap). That passed our check. Against 9 measured levels in insulators, which are less surely assigned, HSE06 gave a value for 7, and was 0.54 eV off on average (8% of the insulator's calculated gap), mostly too low. That missed our marks, but beat predicting no change between like cases. Against 36 measured valence offsets at insulators, HSE06 was 0.73 eV off on average (36% of their size), mostly too low. That missed our marks, but beat predicting no change between like cases. HSE06's isotropic hyperfine couplings were a median of 22% from 9 measured ones. That missed our marks, but beat predicting no change between like cases. For Si₃N₄ on the polar faces of Al₀.₂₅Ga₀.₇₅N, the HSE06 barrier for holes from Al₀.₂₅Ga₀.₇₅N into amorphous Si₃N₄, at its (0001) face, is 0.83 eV (19% of the latter layer's calculated gap) under one laboratory's measurement. For Si₃N₄ on the polar faces of Al₀.₂₅Ga₀.₇₅N, the HSE06 barrier for electrons from Al₀.₂₅Ga₀.₇₅N into amorphous Si₃N₄, at its (0001) face, is 0.70 eV (94%) over one laboratory's measurement. At the nitride's K centre (a dangling bond on Si with three N behind it), HSE06 had the neutral's spin on that Si, as measured, at 6 of 6 sites, and the measured negative U at 2 of 6 sites (with no value at 1). The mean of its two levels was 1.22 eV too low (27% of the gap). This is no independent check. "}], "members": [{"member": "0%: a dangling bond on N, backed by two Si and one Ga, with GaN", "note": "At mid-gap HSE06 has the charge −1 when bare, and 0 with the passivant. ", "HSE06": -3.52, "HISS": -3.63, "r²SCAN": -3.38}, {"member": "25%: a dangling bond on N, backed by two Si and one Al, with Al₀.₂₅Ga₀.₇₅N", "note": "At mid-gap HSE06 has the charge −1 when bare, and 0 with the passivant. ", "HSE06": -3.44, "HISS": -3.56, "r²SCAN": -3.29}], "agreement": {"margin": 0.05, "all methods": {"on_each_member's_sign": {"agree": 2, "disagree": 0}, "on_each_pair's_order": {"agree": 1, "disagree": 0}}, "HISS against HSE06": {"on_each_member's_sign": {"agree": 2, "disagree": 0}, "on_each_pair's_order": {"agree": 1, "disagree": 0}, "mean_difference": -0.115, "mean_absolute_difference_as_percent_of_the_mean_size": 3.3, "mean_absolute_difference_in_changes_between_members_as_percent_of_their_mean_size": 12.5}, "r²SCAN against HSE06": {"on_each_member's_sign": {"agree": 2, "disagree": 0}, "on_each_pair's_order": {"agree": 1, "disagree": 0}, "mean_difference": 0.145, "mean_absolute_difference_as_percent_of_the_mean_size": 4.2, "mean_absolute_difference_in_changes_between_members_as_percent_of_their_mean_size": 12.5}}}]}